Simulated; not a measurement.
{"material": "amorphous Zr₀.₆Tm₀.₄O₁.₈ on 4H-SiC", "family": "amorphous insulators on GaN and silicon carbide", "design": {"channel": "4H-SiC", "host": "Zr", "guest": "Tm", "share": 0.4, "nitrogen": 0}, "what": "one periodic stack of amorphous Zr₀.₆Tm₀.₄O₁.₈ and 4H-SiC(0001), with two interfaces", "formula": "Tm14Zr21C120H24O75Si120", "method": "Quenched from the melt with the learned potential PET-MAD, and partly relaxed in r²SCAN (our DFT code) with the channel's inner planes held. The barriers use this stack's line-up, HSE06 edges for the channel, and dielectric-dependent PBE0 edges for the vibrating glass. The channel is two mirrored halves, whose backs are capped with hydrogen and face each other across a gap.", "check_against_measurements": {"summary": "Barriers for holes were compared with 18 photoemission values from three groups, mostly of simple oxides on GaN. A change of insulator within one group's values was 0.63 eV off, against 1.03 eV for predicting no change, but among the metal oxides alone it was hardly better than predicting no change. Barriers for electrons failed the same check (1.6 eV off, no better than no change), and oxynitrides, the interface's own dipole and the other properties are unchecked.", "properties": {"barrier for holes": {"bar": "missed, with an error in a change of 0.63 eV, where 0.5 was allowed and predicting no change gives 1.03", "least_change_taken_as_resolved": "0.65 eV"}}, "failed": {"barrier for electrons": "an error in a change of 1.63 eV, against a bar of 0.50 and 1.60 for predicting no change"}}, "known_limit": "Against 12 measured cases on GaN and SiC, ten of this method's conduction edges were within about 0.8 eV, as often high as low. MgO's was about 3 eV too low, and that of an oxide of Al and Ti 1.5 eV too high. So a change in the barrier for electrons between insulators was no better than predicting none. Where our DFT code holds a lanthanide's 4f shell in the core, it uses pslibrary's PAW files with an added f projector. That projector was set by agreement with VASP, so a repeat in VASP isn't wholly independent.", "caveats": ["The learned potential treated Tm as Lu. DFT has Tm with its 4f shell in the core, so the edges leave out any 4f levels.", "By our own rule, a cell is partly crystallised if its cations' strongest Bragg peak is over half a perfect crystal's. Glassy ones have 0.15 to 0.4 of it, and some lie between.", "The hybrid's gaps of these glasses can miss those of real films by about 2 eV either way. Silica's is 9.9 eV against a measured 8.9 (Afanas'ev and Stesmans, 2000), and MgO's barriers on GaN are 2.3 eV for holes and 0.1 for electrons, against a measured 1.2 and 2.8 (Supardan and colleagues, 2019)."], "quench_ps": 13.8, "partly_crystallised": false, "strongest_bragg_peak_of_the_cations": 0.43, "barriers_ev": {"electrons": 0.487, "holes": 2.313}, "r2scan_gap_at_one_k_point_ev": 2.715, "largest_force_left_ev_angstrom": 0.362, "structure_from_learned_potential": {"lattice_angstrom": [[9.228, 5.328, 0.0], [-9.228, 5.328, 0.0], [0.0, 0.0, 44.092]], "sites_fractional": [["Si", 0.9967, 0.503, 0.6222], ["Si", 0.1641, 0.8351, 0.6206], ["Si", 0.9996, 0.0009, 0.6219], ["Si", 0.1655, 0.3353, 0.6233], ["Si", 0.3284, 0.6688, 0.6222], ["Si", 0.3319, 0.169, 0.62], ["Si", 0.4982, 0.5068, 0.6198], ["Si", 0.6654, 0.8399, 0.6213], ["Si", 0.4978, 0.0006, 0.6203], ["Si", 0.6661, 0.333, 0.6236], ["Si", 0.8273, 0.669, 0.624], ["Si", 0.8371, 0.1691, 0.6221], ["C", 0.1631, 0.6682, 0.6071], ["C", 0.3317, 0.0018, 0.6068], ["C", 0.1657, 0.1697, 0.6075], ["C", 0.3291, 0.5016, 0.6074], ["C", 0.4966, 0.8343, 0.6071], ["C", 0.5007, 0.3368, 0.608], ["C", 0.666, 0.672, 0.6072], ["C", 0.834, 0.003, 0.6073], ["C", 0.6675, 0.1678, 0.6081], ["C", 0.8292, 0.5018, 0.6088], ["C", 0.9962, 0.8321, 0.6078], ["C", 0.0006, 0.3368, 0.6084], ["Si", 0.1658, 0.6667, 0.5644], ["Si", 0.3329, 0.0, 0.564], ["Si", 0.1663, 0.1675, 0.5646], ["Si", 0.3319, 0.5, 0.5646], ["Si", 0.4993, 0.8332, 0.5644], ["Si", 0.5006, 0.3341, 0.5646], ["Si", 0.6672, 0.6679, 0.5645], ["Si", 0.8335, 0.0006, 0.5646], ["Si", 0.6673, 0.1671, 0.5648], ["Si", 0.8325, 0.5005, 0.5653], ["Si", 0.9987, 0.8324, 0.5648], ["Si", 0.0003, 0.3339, 0.5649], ["C", 0.1667, 0.5, 0.5503], ["C", 0.3333, 0.8333, 0.5503], ["C", 0.1667, 1.0, 0.5503], ["C", 0.3333, 0.3333, 0.5503], ["C", 0.5, 0.6667, 0.5503], ["C", 0.5, 0.1667, 0.5503], ["C", 0.6667, 0.5, 0.5503], ["C", 0.8333, 0.8333, 0.5503], ["C", 0.6667, 1.0, 0.5503], ["C", 0.8333, 0.3333, 0.5503], ["C", 0.0, 0.6667, 0.5503], ["C", 0.0, 0.1667, 0.5503], ["Si", 0.1667, 0.5, 0.5073], ["Si", 0.3333, 0.8333, 0.5073], ["Si", 0.1667, 1.0, 0.5073], ["Si", 0.3333, 0.3333, 0.5073], ["Si", 0.5, 0.6667, 0.5073], ["Si", 0.5, 0.1667, 0.5073], ["Si", 0.6667, 0.5, 0.5073], ["Si", 0.8333, 0.8333, 0.5073], ["Si", 0.6667, 1.0, 0.5073], ["Si", 0.8333, 0.3333, 0.5073], ["Si", 0.0, 0.6667, 0.5073], ["Si", 0.0, 0.1667, 0.5073], ["C", 0.1667, 0.6667, 0.493], ["C", 0.3333, 0.0, 0.493], ["C", 0.1667, 0.1667, 0.493], ["C", 0.3333, 0.5, 0.493], ["C", 0.5, 0.8333, 0.493], ["C", 0.5, 0.3333, 0.493], ["C", 0.6667, 0.6667, 0.493], ["C", 0.8333, 0.0, 0.493], ["C", 0.6667, 0.1667, 0.493], ["C", 0.8333, 0.5, 0.493], ["C", 0.0, 0.8333, 0.493], ["C", 0.0, 0.3333, 0.493], ["Si", 0.1667, 0.6667, 0.4502], ["Si", 0.3333, 0.0, 0.4502], ["Si", 0.1667, 0.1667, 0.4502], ["Si", 0.3333, 0.5, 0.4502], ["Si", 0.5, 0.8333, 0.4502], ["Si", 0.5, 0.3333, 0.4502], ["Si", 0.6667, 0.6667, 0.4502], ["Si", 0.8333, 0.0, 0.4502], ["Si", 0.6667, 0.1667, 0.4502], ["Si", 0.8333, 0.5, 0.4502], ["Si", 0.0, 0.8333, 0.4502], ["Si", 0.0, 0.3333, 0.4502], ["C", 1.0, 0.5, 0.4361], ["C", 0.1667, 0.8333, 0.4361], ["C", 0.0, 0.0, 0.4361], ["C", 0.1667, 0.3333, 0.4361], ["C", 0.3333, 0.6667, 0.4361], ["C", 0.3333, 0.1667, 0.4361], ["C", 0.5, 0.5, 0.4361], ["C", 0.6667, 0.8333, 0.4361], ["C", 0.5, 1.0, 0.4361], ["C", 0.6667, 0.3333, 0.4361], ["C", 0.8333, 0.6667, 0.4361], ["C", 0.8333, 0.1667, 0.4361], ["Si", 1.0, 0.5, 0.3931], ["Si", 0.1667, 0.8333, 0.3931], ["Si", 0.0, 0.0, 0.3931], ["Si", 0.1667, 0.3333, 0.3931], ["Si", 0.3333, 0.6667, 0.3931], ["Si", 0.3333, 0.1667, 0.3931], ["Si", 0.5, 0.5, 0.3931], ["Si", 0.6667, 0.8333, 0.3931], ["Si", 0.5, 1.0, 0.3931], ["Si", 0.6667, 0.3333, 0.3931], ["Si", 0.8333, 0.6667, 0.3931], ["Si", 0.8333, 0.1667, 0.3931], ["C", 0.1667, 0.6667, 0.3788], ["C", 0.3333, 0.0, 0.3788], ["C", 0.1667, 0.1667, 0.3788], ["C", 0.3333, 0.5, 0.3788], ["C", 0.5, 0.8333, 0.3788], ["C", 0.5, 0.3333, 0.3788], ["C", 0.6667, 0.6667, 0.3788], ["C", 0.8333, 0.0, 0.3788], ["C", 0.6667, 0.1667, 0.3788], ["C", 0.8333, 0.5, 0.3788], ["C", 0.0, 0.8333, 0.3788], ["C", 0.0, 0.3333, 0.3788], ["H", 0.1667, 0.6667, 0.3545], ["H", 0.3333, 0.0, 0.3545], ["H", 0.1667, 0.1667, 0.3545], ["H", 0.3333, 0.5, 0.3545], ["H", 0.5, 0.8333, 0.3545], ["H", 0.5, 0.3333, 0.3545], ["H", 0.6667, 0.6667, 0.3545], ["H", 0.8333, 0.0, 0.3545], ["H", 0.6667, 0.1667, 0.3545], ["H", 0.8333, 0.5, 0.3545], ["H", 0.0, 0.8333, 0.3545], ["H", 0.0, 0.3333, 0.3545], ["Si", 0.0076, 0.5075, 0.0011], ["Si", 0.1698, 0.84, 0.9995], ["Si", 0.0018, 0.0041, 0.0001], ["Si", 0.1729, 0.3365, 0.9993], ["Si", 0.3367, 0.671, 0.9986], ["Si", 0.3339, 0.1716, 0.9993], ["Si", 0.5039, 0.5051, 0.9988], ["Si", 0.6702, 0.8391, 0.0001], ["Si", 0.4983, 0.0001, 0.0003], ["Si", 0.6699, 0.3352, 0.9986], ["Si", 0.836, 0.6669, 0.9988], ["Si", 0.8323, 0.1678, 0.9999], ["C", 0.172, 0.6739, 0.0142], ["C", 0.3348, 0.0053, 0.014], ["C", 0.1684, 0.1695, 0.0145], ["C", 0.3368, 0.5036, 0.0134], ["C", 0.5024, 0.8357, 0.0143], ["C", 0.5031, 0.337, 0.0127], ["C", 0.6704, 0.6704, 0.013], ["C", 0.8358, 0.0039, 0.0144], ["C", 0.6665, 0.1682, 0.0137], ["C", 0.8356, 0.5014, 0.0139], ["C", 0.0005, 0.8352, 0.0133], ["C", 0.0031, 0.3355, 0.0129], ["Si", 0.1679, 0.6683, 0.057], ["Si", 0.3334, 0.0009, 0.057], ["Si", 0.167, 0.1672, 0.0571], ["Si", 0.334, 0.5007, 0.0566], ["Si", 0.5002, 0.8334, 0.057], ["Si", 0.5005, 0.3339, 0.0565], ["Si", 0.6672, 0.6672, 0.0566], ["Si", 0.8337, 0.0007, 0.0572], ["Si", 0.6665, 0.167, 0.0569], ["Si", 0.8334, 0.5003, 0.0569], ["Si", 0.9999, 0.8333, 0.0567], ["Si", 0.0006, 0.3334, 0.0567], ["C", 0.1667, 0.5, 0.0713], ["C", 0.3333, 0.8333, 0.0713], ["C", 0.1667, 1.0, 0.0713], ["C", 0.3333, 0.3333, 0.0713], ["C", 0.5, 0.6667, 0.0713], ["C", 0.5, 0.1667, 0.0713], ["C", 0.6667, 0.5, 0.0713], ["C", 0.8333, 0.8333, 0.0713], ["C", 0.6667, 1.0, 0.0713], ["C", 0.8333, 0.3333, 0.0713], ["C", 0.0, 0.6667, 0.0713], ["C", 0.0, 0.1667, 0.0713], ["Si", 0.1667, 0.5, 0.1142], ["Si", 0.3333, 0.8333, 0.1142], ["Si", 0.1667, 1.0, 0.1142], ["Si", 0.3333, 0.3333, 0.1142], ["Si", 0.5, 0.6667, 0.1142], ["Si", 0.5, 0.1667, 0.1142], ["Si", 0.6667, 0.5, 0.1142], ["Si", 0.8333, 0.8333, 0.1142], ["Si", 0.6667, 1.0, 0.1142], ["Si", 0.8333, 0.3333, 0.1142], ["Si", 0.0, 0.6667, 0.1142], ["Si", 0.0, 0.1667, 0.1142], ["C", 0.1667, 0.6667, 0.1285], ["C", 0.3333, 0.0, 0.1285], ["C", 0.1667, 0.1667, 0.1285], ["C", 0.3333, 0.5, 0.1285], ["C", 0.5, 0.8333, 0.1285], ["C", 0.5, 0.3333, 0.1285], ["C", 0.6667, 0.6667, 0.1285], ["C", 0.8333, 0.0, 0.1285], ["C", 0.6667, 0.1667, 0.1285], ["C", 0.8333, 0.5, 0.1285], ["C", 0.0, 0.8333, 0.1285], ["C", 0.0, 0.3333, 0.1285], ["Si", 0.1667, 0.6667, 0.1713], ["Si", 0.3333, 0.0, 0.1713], ["Si", 0.1667, 0.1667, 0.1713], ["Si", 0.3333, 0.5, 0.1713], ["Si", 0.5, 0.8333, 0.1713], ["Si", 0.5, 0.3333, 0.1713], ["Si", 0.6667, 0.6667, 0.1713], ["Si", 0.8333, 0.0, 0.1713], ["Si", 0.6667, 0.1667, 0.1713], ["Si", 0.8333, 0.5, 0.1713], ["Si", 0.0, 0.8333, 0.1713], ["Si", 0.0, 0.3333, 0.1713], ["C", 1.0, 0.5, 0.1855], ["C", 0.1667, 0.8333, 0.1855], ["C", 0.0, 0.0, 0.1855], ["C", 0.1667, 0.3333, 0.1855], ["C", 0.3333, 0.6667, 0.1855], ["C", 0.3333, 0.1667, 0.1855], ["C", 0.5, 0.5, 0.1855], ["C", 0.6667, 0.8333, 0.1855], ["C", 0.5, 1.0, 0.1855], ["C", 0.6667, 0.3333, 0.1855], ["C", 0.8333, 0.6667, 0.1855], ["C", 0.8333, 0.1667, 0.1855], ["Si", 1.0, 0.5, 0.2284], ["Si", 0.1667, 0.8333, 0.2284], ["Si", 0.0, 0.0, 0.2284], ["Si", 0.1667, 0.3333, 0.2284], ["Si", 0.3333, 0.6667, 0.2284], ["Si", 0.3333, 0.1667, 0.2284], ["Si", 0.5, 0.5, 0.2284], ["Si", 0.6667, 0.8333, 0.2284], ["Si", 0.5, 1.0, 0.2284], ["Si", 0.6667, 0.3333, 0.2284], ["Si", 0.8333, 0.6667, 0.2284], ["Si", 0.8333, 0.1667, 0.2284], ["C", 0.1667, 0.6667, 0.2427], ["C", 0.3333, 0.0, 0.2427], ["C", 0.1667, 0.1667, 0.2427], ["C", 0.3333, 0.5, 0.2427], ["C", 0.5, 0.8333, 0.2427], ["C", 0.5, 0.3333, 0.2427], ["C", 0.6667, 0.6667, 0.2427], ["C", 0.8333, 0.0, 0.2427], ["C", 0.6667, 0.1667, 0.2427], ["C", 0.8333, 0.5, 0.2427], ["C", 0.0, 0.8333, 0.2427], ["C", 0.0, 0.3333, 0.2427], ["H", 0.1667, 0.6667, 0.267], ["H", 0.3333, 0.0, 0.267], ["H", 0.1667, 0.1667, 0.267], ["H", 0.3333, 0.5, 0.267], ["H", 0.5, 0.8333, 0.267], ["H", 0.5, 0.3333, 0.267], ["H", 0.6667, 0.6667, 0.267], ["H", 0.8333, 0.0, 0.267], ["H", 0.6667, 0.1667, 0.267], ["H", 0.8333, 0.5, 0.267], ["H", 0.0, 0.8333, 0.267], ["H", 0.0, 0.3333, 0.267], ["Tm", 0.8911, 0.5694, 0.7875], ["O", 0.8102, 0.6697, 0.6614], ["O", 0.4103, 0.7731, 0.8338], ["O", 0.1748, 0.8448, 0.6585], ["O", 0.1638, 0.8611, 0.7892], ["Tm", 0.9733, 0.8789, 0.6967], ["Zr", 0.4087, 0.0898, 0.8723], ["O", 0.0186, 0.5227, 0.964], ["O", 0.3272, 0.1794, 0.9051], ["O", 0.4643, 0.9838, 0.9037], ["O", 0.5085, 0.5101, 0.9611], ["O", 0.2925, 0.129, 0.7719], ["Zr", 0.1631, 0.0352, 0.8127], ["O", 0.9792, 0.9831, 0.7734], ["O", 0.9956, 0.2765, 0.7542], ["O", 0.1363, 0.5086, 0.7156], ["Zr", 0.5706, 0.944, 0.8052], ["O", 0.46, 0.6754, 0.7185], ["O", 0.8089, 0.3487, 0.8009], ["O", 0.0699, 0.6232, 0.8545], ["O", 0.5381, 0.101, 0.7761], ["O", 0.6313, 0.8062, 0.7817], ["O", 0.6675, 0.3214, 0.6609], ["O", 0.3367, 0.6786, 0.9621], ["O", 0.2984, 0.6544, 0.8906], ["Zr", 0.0268, 0.2926, 0.7016], ["O", 0.9715, 0.0808, 0.7173], ["O", 0.7974, 0.1034, 0.9033], ["O", 0.9738, 0.2371, 0.8531], ["O", 0.5043, 0.137, 0.7125], ["O", 0.3439, 0.1949, 0.8333], ["Tm", 0.9999, 0.2335, 0.9302], ["Zr", 0.993, 0.7707, 0.8692], ["Zr", 0.3307, 0.0104, 0.6873], ["O", 0.2262, 0.324, 0.7198], ["Tm", 0.757, 0.7733, 0.8188], ["O", 0.1987, 0.0287, 0.7176], ["Zr", 0.8571, 0.4781, 0.9363], ["O", 0.8358, 0.3127, 0.7078], ["O", 0.2045, 0.3698, 0.9028], ["Tm", 0.3622, 0.4086, 0.8155], ["O", 0.4946, 0.0062, 0.6581], ["Tm", 0.7894, 0.4928, 0.6974], ["O", 0.9749, 0.9403, 0.839], ["O", 0.322, 0.1779, 0.9617], ["Tm", 0.0045, 0.3179, 0.8056], ["O", 0.1372, 0.853, 0.9051], ["O", 0.8198, 0.1574, 0.9623], ["Tm", 0.7597, 0.2406, 0.7552], ["Tm", 0.581, 0.2552, 0.8147], ["Tm", 0.2941, 0.792, 0.9292], ["O", 0.1845, 0.3343, 0.9617], ["Zr", 0.8809, 0.0335, 0.8703], ["O", 0.6846, 0.3408, 0.9609], ["Zr", 0.1543, 0.6623, 0.6882], ["O", 0.5089, 0.0499, 0.8359], ["O", 0.764, 0.7897, 0.7196], ["O", 0.585, 0.2926, 0.8648], ["O", 0.0282, 0.064, 0.9044], ["Tm", 0.2986, 0.6144, 0.7519], ["O", 0.3936, 0.5016, 0.7714], ["Zr", 0.6714, 0.1278, 0.6877], ["O", 0.9959, 0.5103, 0.6595], ["Zr", 0.1191, 0.4652, 0.8747], ["O", 0.3355, 0.1671, 0.6579], ["Zr", 0.7946, 0.9483, 0.7527], ["O", 0.5213, 0.5267, 0.9022], ["O", 0.8325, 0.6534, 0.961], ["O", 0.2118, 0.4791, 0.8333], ["O", 0.4916, 0.99, 0.9631], ["O", 0.685, 0.9087, 0.8446], ["Zr", 0.5975, 0.6903, 0.6896], ["O", 0.3137, 0.671, 0.6587], ["O", 0.7509, 0.4528, 0.7485], ["O", 0.1777, 0.8598, 0.9621], ["O", 0.8068, 0.788, 0.8825], ["O", 0.1005, 0.5714, 0.788], ["O", 0.8417, 0.6343, 0.8343], ["O", 0.7903, 0.6932, 0.7763], ["Zr", 0.3359, 0.9735, 0.7567], ["O", 0.9906, 0.6849, 0.7072], ["Zr", 0.1354, 0.1696, 0.7523], ["O", 0.004, 0.9977, 0.658], ["Zr", 0.6397, 0.995, 0.933], ["O", 0.2062, 0.9103, 0.8466], ["O", 0.0077, 0.0128, 0.9628], ["Zr", 0.156, 0.0154, 0.9327], ["O", 0.5764, 0.4899, 0.7106], ["O", 0.8453, 0.1715, 0.6598], ["O", 0.6953, 0.0377, 0.7255], ["O", 0.8391, 0.5844, 0.9006], ["Tm", 0.6646, 0.5148, 0.8686], ["Zr", 0.6048, 0.5459, 0.7578], ["O", 0.5894, 0.8146, 0.909], ["Zr", 0.4946, 0.721, 0.8697], ["O", 0.7773, 0.0841, 0.788], ["Tm", 0.694, 0.7, 0.9301], ["O", 0.6581, 0.848, 0.6582], ["O", 0.5478, 0.5999, 0.8419], ["O", 0.492, 0.5192, 0.6569], ["O", 0.151, 0.2307, 0.7991], ["O", 0.5677, 0.4302, 0.7964], ["O", 0.1689, 0.3318, 0.6612], ["Tm", 0.3692, 0.3445, 0.6866], ["O", 0.962, 0.4026, 0.9088], ["Zr", 0.2153, 0.7314, 0.8196], ["Zr", 0.3581, 0.366, 0.9287], ["O", 0.3755, 0.8194, 0.7782], ["O", 0.6784, 0.8516, 0.9625], ["O", 0.2975, 0.8394, 0.717]]}, "structure_after_r2scan": {"lattice_angstrom": [[9.228, 5.328, 0.0], [-9.228, 5.328, 0.0], [0.0, 0.0, 44.092]], "sites_fractional": [["Si", 0.9947, 0.4976, 0.6216], ["Si", 0.1638, 0.8307, 0.622], ["Si", 0.9993, 0.998, 0.623], ["Si", 0.1656, 0.3312, 0.6223], ["Si", 0.3287, 0.6645, 0.6222], ["Si", 0.3321, 0.164, 0.6214], ["Si", 0.5, 0.5055, 0.6201], ["Si", 0.6645, 0.836, 0.622], ["Si", 0.4974, 0.9965, 0.6197], ["Si", 0.6657, 0.3312, 0.6231], ["Si", 0.8298, 0.6645, 0.6237], ["Si", 0.8369, 0.1649, 0.6211], ["C", 0.1632, 0.6649, 0.6076], ["C", 0.3309, 0.9979, 0.6073], ["C", 0.1659, 0.1651, 0.6079], ["C", 0.3302, 0.4989, 0.6074], ["C", 0.4969, 0.8303, 0.6071], ["C", 0.4989, 0.334, 0.6084], ["C", 0.6676, 0.6703, 0.6078], ["C", 0.8331, 0.9979, 0.6075], ["C", 0.667, 0.1648, 0.6079], ["C", 0.8295, 0.4987, 0.6079], ["C", 0.9978, 0.8307, 0.6084], ["C", 0.0003, 0.3332, 0.6078], ["Si", 0.1658, 0.6664, 0.5647], ["Si", 0.3323, 0.9993, 0.5643], ["Si", 0.1665, 0.1664, 0.5648], ["Si", 0.3322, 0.4995, 0.5645], ["Si", 0.4995, 0.8323, 0.5644], ["Si", 0.4998, 0.3335, 0.5649], ["Si", 0.6674, 0.6679, 0.5647], ["Si", 0.8332, 0.9992, 0.5647], ["Si", 0.6672, 0.1666, 0.5647], ["Si", 0.8325, 0.5001, 0.565], ["Si", 0.9993, 0.8323, 0.5651], ["Si", 0.0003, 0.3333, 0.5647], ["C", 0.1667, 0.5, 0.5503], ["C", 0.3333, 0.8333, 0.5503], ["C", 0.1667, 1.0, 0.5503], ["C", 0.3333, 0.3333, 0.5503], ["C", 0.5, 0.6667, 0.5503], ["C", 0.5, 0.1667, 0.5503], ["C", 0.6667, 0.5, 0.5503], ["C", 0.8333, 0.8333, 0.5503], ["C", 0.6667, 1.0, 0.5503], ["C", 0.8333, 0.3333, 0.5503], ["C", 0.0, 0.6667, 0.5503], ["C", 0.0, 0.1667, 0.5503], ["Si", 0.1667, 0.5, 0.5073], ["Si", 0.3333, 0.8333, 0.5073], ["Si", 0.1667, 1.0, 0.5073], ["Si", 0.3333, 0.3333, 0.5073], ["Si", 0.5, 0.6667, 0.5073], ["Si", 0.5, 0.1667, 0.5073], ["Si", 0.6667, 0.5, 0.5073], ["Si", 0.8333, 0.8333, 0.5073], ["Si", 0.6667, 1.0, 0.5073], ["Si", 0.8333, 0.3333, 0.5073], ["Si", 0.0, 0.6667, 0.5073], ["Si", 0.0, 0.1667, 0.5073], ["C", 0.1667, 0.6667, 0.493], ["C", 0.3333, 0.0, 0.493], ["C", 0.1667, 0.1667, 0.493], ["C", 0.3333, 0.5, 0.493], ["C", 0.5, 0.8333, 0.493], ["C", 0.5, 0.3333, 0.493], ["C", 0.6667, 0.6667, 0.493], ["C", 0.8333, 0.0, 0.493], ["C", 0.6667, 0.1667, 0.493], ["C", 0.8333, 0.5, 0.493], ["C", 0.0, 0.8333, 0.493], ["C", 0.0, 0.3333, 0.493], ["Si", 0.1667, 0.6667, 0.4502], ["Si", 0.3333, 0.0, 0.4502], ["Si", 0.1667, 0.1667, 0.4502], ["Si", 0.3333, 0.5, 0.4502], ["Si", 0.5, 0.8333, 0.4502], ["Si", 0.5, 0.3333, 0.4502], ["Si", 0.6667, 0.6667, 0.4502], ["Si", 0.8333, 0.0, 0.4502], ["Si", 0.6667, 0.1667, 0.4502], ["Si", 0.8333, 0.5, 0.4502], ["Si", 0.0, 0.8333, 0.4502], ["Si", 0.0, 0.3333, 0.4502], ["C", 1.0, 0.5, 0.4361], ["C", 0.1667, 0.8333, 0.4361], ["C", 0.0, 0.0, 0.4361], ["C", 0.1667, 0.3333, 0.4361], ["C", 0.3333, 0.6667, 0.4361], ["C", 0.3333, 0.1667, 0.4361], ["C", 0.5, 0.5, 0.4361], ["C", 0.6667, 0.8333, 0.4361], ["C", 0.5, 1.0, 0.4361], ["C", 0.6667, 0.3333, 0.4361], ["C", 0.8333, 0.6667, 0.4361], ["C", 0.8333, 0.1667, 0.4361], ["Si", 1.0, 0.5, 0.3931], ["Si", 0.1667, 0.8333, 0.3931], ["Si", 0.0, 0.0, 0.3931], ["Si", 0.1667, 0.3333, 0.3931], ["Si", 0.3333, 0.6667, 0.3931], ["Si", 0.3333, 0.1667, 0.3931], ["Si", 0.5, 0.5, 0.3931], ["Si", 0.6667, 0.8333, 0.3931], ["Si", 0.5, 1.0, 0.3931], ["Si", 0.6667, 0.3333, 0.3931], ["Si", 0.8333, 0.6667, 0.3931], ["Si", 0.8333, 0.1667, 0.3931], ["C", 0.1667, 0.6667, 0.3788], ["C", 0.3333, 0.0, 0.3788], ["C", 0.1667, 0.1667, 0.3788], ["C", 0.3333, 0.5, 0.3788], ["C", 0.5, 0.8333, 0.3788], ["C", 0.5, 0.3333, 0.3788], ["C", 0.6667, 0.6667, 0.3788], ["C", 0.8333, 0.0, 0.3788], ["C", 0.6667, 0.1667, 0.3788], ["C", 0.8333, 0.5, 0.3788], ["C", 0.0, 0.8333, 0.3788], ["C", 0.0, 0.3333, 0.3788], ["H", 0.1667, 0.6667, 0.3545], ["H", 0.3333, 0.0, 0.3545], ["H", 0.1667, 0.1667, 0.3545], ["H", 0.3333, 0.5, 0.3545], ["H", 0.5, 0.8333, 0.3545], ["H", 0.5, 0.3333, 0.3545], ["H", 0.6667, 0.6667, 0.3545], ["H", 0.8333, 0.0, 0.3545], ["H", 0.6667, 0.1667, 0.3545], ["H", 0.8333, 0.5, 0.3545], ["H", 0.0, 0.8333, 0.3545], ["H", 0.0, 0.3333, 0.3545], ["Si", 0.0065, 0.5067, 0.0003], ["Si", 0.1706, 0.8361, 0.9997], ["Si", 0.0032, 0.0034, 0.0005], ["Si", 0.1688, 0.3351, 0.9993], ["Si", 0.3404, 0.6742, 0.9986], ["Si", 0.3319, 0.1673, 0.9996], ["Si", 0.4991, 0.5003, 0.9993], ["Si", 0.6687, 0.8341, 0.9991], ["Si", 0.505, 0.0039, 0.0002], ["Si", 0.6648, 0.3337, 0.0004], ["Si", 0.8359, 0.6683, 0.9985], ["Si", 0.8333, 0.1742, 0.0004], ["C", 0.172, 0.671, 0.0138], ["C", 0.3361, 0.0028, 0.0135], ["C", 0.168, 0.1693, 0.0146], ["C", 0.3346, 0.5036, 0.0131], ["C", 0.5043, 0.8366, 0.0142], ["C", 0.4988, 0.3343, 0.0138], ["C", 0.6679, 0.6671, 0.0132], ["C", 0.8348, 0.0039, 0.013], ["C", 0.6675, 0.1701, 0.0151], ["C", 0.8358, 0.5018, 0.0135], ["C", 0.0022, 0.8352, 0.0136], ["C", 0.0038, 0.3379, 0.0139], ["Si", 0.1678, 0.6673, 0.0569], ["Si", 0.3337, 0.0006, 0.0567], ["Si", 0.167, 0.1672, 0.0571], ["Si", 0.3334, 0.5008, 0.0565], ["Si", 0.5007, 0.8335, 0.0569], ["Si", 0.4994, 0.3332, 0.0569], ["Si", 0.6666, 0.6665, 0.0565], ["Si", 0.8332, 0.0005, 0.0566], ["Si", 0.6666, 0.1671, 0.0574], ["Si", 0.8338, 0.5003, 0.0567], ["Si", 0.0002, 0.8334, 0.0567], ["Si", 0.0009, 0.3342, 0.0569], ["C", 0.1667, 0.5, 0.0713], ["C", 0.3333, 0.8333, 0.0713], ["C", 0.1667, 1.0, 0.0713], ["C", 0.3333, 0.3333, 0.0713], ["C", 0.5, 0.6667, 0.0713], ["C", 0.5, 0.1667, 0.0713], ["C", 0.6667, 0.5, 0.0713], ["C", 0.8333, 0.8333, 0.0713], ["C", 0.6667, 1.0, 0.0713], ["C", 0.8333, 0.3333, 0.0713], ["C", 0.0, 0.6667, 0.0713], ["C", 0.0, 0.1667, 0.0713], ["Si", 0.1667, 0.5, 0.1142], ["Si", 0.3333, 0.8333, 0.1142], ["Si", 0.1667, 1.0, 0.1142], ["Si", 0.3333, 0.3333, 0.1142], ["Si", 0.5, 0.6667, 0.1142], ["Si", 0.5, 0.1667, 0.1142], ["Si", 0.6667, 0.5, 0.1142], ["Si", 0.8333, 0.8333, 0.1142], ["Si", 0.6667, 1.0, 0.1142], ["Si", 0.8333, 0.3333, 0.1142], ["Si", 0.0, 0.6667, 0.1142], ["Si", 0.0, 0.1667, 0.1142], ["C", 0.1667, 0.6667, 0.1285], ["C", 0.3333, 0.0, 0.1285], ["C", 0.1667, 0.1667, 0.1285], ["C", 0.3333, 0.5, 0.1285], ["C", 0.5, 0.8333, 0.1285], ["C", 0.5, 0.3333, 0.1285], ["C", 0.6667, 0.6667, 0.1285], ["C", 0.8333, 0.0, 0.1285], ["C", 0.6667, 0.1667, 0.1285], ["C", 0.8333, 0.5, 0.1285], ["C", 0.0, 0.8333, 0.1285], ["C", 0.0, 0.3333, 0.1285], ["Si", 0.1667, 0.6667, 0.1713], ["Si", 0.3333, 0.0, 0.1713], ["Si", 0.1667, 0.1667, 0.1713], ["Si", 0.3333, 0.5, 0.1713], ["Si", 0.5, 0.8333, 0.1713], ["Si", 0.5, 0.3333, 0.1713], ["Si", 0.6667, 0.6667, 0.1713], ["Si", 0.8333, 0.0, 0.1713], ["Si", 0.6667, 0.1667, 0.1713], ["Si", 0.8333, 0.5, 0.1713], ["Si", 0.0, 0.8333, 0.1713], ["Si", 0.0, 0.3333, 0.1713], ["C", 1.0, 0.5, 0.1855], ["C", 0.1667, 0.8333, 0.1855], ["C", 0.0, 0.0, 0.1855], ["C", 0.1667, 0.3333, 0.1855], ["C", 0.3333, 0.6667, 0.1855], ["C", 0.3333, 0.1667, 0.1855], ["C", 0.5, 0.5, 0.1855], ["C", 0.6667, 0.8333, 0.1855], ["C", 0.5, 1.0, 0.1855], ["C", 0.6667, 0.3333, 0.1855], ["C", 0.8333, 0.6667, 0.1855], ["C", 0.8333, 0.1667, 0.1855], ["Si", 1.0, 0.5, 0.2284], ["Si", 0.1667, 0.8333, 0.2284], ["Si", 0.0, 0.0, 0.2284], ["Si", 0.1667, 0.3333, 0.2284], ["Si", 0.3333, 0.6667, 0.2284], ["Si", 0.3333, 0.1667, 0.2284], ["Si", 0.5, 0.5, 0.2284], ["Si", 0.6667, 0.8333, 0.2284], ["Si", 0.5, 1.0, 0.2284], ["Si", 0.6667, 0.3333, 0.2284], ["Si", 0.8333, 0.6667, 0.2284], ["Si", 0.8333, 0.1667, 0.2284], ["C", 0.1667, 0.6667, 0.2427], ["C", 0.3333, 0.0, 0.2427], ["C", 0.1667, 0.1667, 0.2427], ["C", 0.3333, 0.5, 0.2427], ["C", 0.5, 0.8333, 0.2427], ["C", 0.5, 0.3333, 0.2427], ["C", 0.6667, 0.6667, 0.2427], ["C", 0.8333, 0.0, 0.2427], ["C", 0.6667, 0.1667, 0.2427], ["C", 0.8333, 0.5, 0.2427], ["C", 0.0, 0.8333, 0.2427], ["C", 0.0, 0.3333, 0.2427], ["H", 0.1667, 0.6667, 0.267], ["H", 0.3333, 0.0, 0.267], ["H", 0.1667, 0.1667, 0.267], ["H", 0.3333, 0.5, 0.267], ["H", 0.5, 0.8333, 0.267], ["H", 0.5, 0.3333, 0.267], ["H", 0.6667, 0.6667, 0.267], ["H", 0.8333, 0.0, 0.267], ["H", 0.6667, 0.1667, 0.267], ["H", 0.8333, 0.5, 0.267], ["H", 0.0, 0.8333, 0.267], ["H", 0.0, 0.3333, 0.267], ["Tm", 0.8364, 0.4712, 0.7899], ["O", 0.8217, 0.6629, 0.661], ["O", 0.3651, 0.6732, 0.8341], ["O", 0.1697, 0.8332, 0.6603], ["O", 0.1209, 0.7761, 0.7905], ["Tm", 0.9723, 0.8445, 0.694], ["Zr", 0.3575, 0.9989, 0.8714], ["O", 0.0165, 0.5188, 0.9619], ["O", 0.2789, 0.0781, 0.905], ["O", 0.3863, 0.8678, 0.9041], ["O", 0.4894, 0.4901, 0.9616], ["O", 0.2751, 0.0568, 0.7759], ["Zr", 0.1123, 0.9489, 0.8129], ["O", 0.9712, 0.9166, 0.7711], ["O", 0.0376, 0.2592, 0.7592], ["O", 0.1071, 0.4559, 0.7123], ["Zr", 0.5218, 0.8438, 0.8035], ["O", 0.4158, 0.5879, 0.7188], ["O", 0.7508, 0.2464, 0.799], ["O", 0.0435, 0.5403, 0.8588], ["O", 0.4905, 0.9957, 0.7749], ["O", 0.5977, 0.7207, 0.7817], ["O", 0.6643, 0.324, 0.6598], ["O", 0.3526, 0.6934, 0.9613], ["O", 0.2633, 0.5473, 0.8948], ["Zr", 0.0158, 0.2397, 0.6982], ["O", 0.952, 0.0364, 0.7208], ["O", 0.7437, 0.0251, 0.9074], ["O", 0.9222, 0.1426, 0.8554], ["O", 0.526, 0.094, 0.7122], ["O", 0.2984, 0.1058, 0.8354], ["Tm", 0.9564, 0.1443, 0.9319], ["Zr", 0.9483, 0.681, 0.8698], ["Zr", 0.34, 0.9974, 0.6889], ["O", 0.2084, 0.2692, 0.7176], ["Tm", 0.7099, 0.675, 0.8212], ["O", 0.1947, 0.9905, 0.7195], ["Zr", 0.8361, 0.3886, 0.9378], ["O", 0.8193, 0.2256, 0.7104], ["O", 0.1565, 0.2603, 0.904], ["Tm", 0.3251, 0.3159, 0.8165], ["O", 0.4913, 0.991, 0.6573], ["Tm", 0.7793, 0.4603, 0.6968], ["O", 0.9237, 0.851, 0.839], ["O", 0.3157, 0.1648, 0.962], ["Tm", 0.9592, 0.2289, 0.8055], ["O", 0.069, 0.7572, 0.9082], ["O", 0.8358, 0.1975, 0.9635], ["Tm", 0.6935, 0.15, 0.752], ["Tm", 0.5196, 0.1525, 0.8125], ["Tm", 0.2038, 0.6737, 0.9278], ["O", 0.1695, 0.3258, 0.9617], ["Zr", 0.8164, 0.9401, 0.8725], ["O", 0.6621, 0.3312, 0.9632], ["Zr", 0.1497, 0.6321, 0.6884], ["O", 0.4509, 0.9456, 0.834], ["O", 0.7596, 0.7396, 0.7174], ["O", 0.5409, 0.193, 0.8636], ["O", 0.9563, 0.9542, 0.9055], ["Tm", 0.2359, 0.491, 0.7528], ["O", 0.3543, 0.3919, 0.7703], ["Zr", 0.6661, 0.0435, 0.6862], ["O", 0.9888, 0.4968, 0.6587], ["Zr", 0.0831, 0.3669, 0.8747], ["O", 0.337, 0.1569, 0.6596], ["Zr", 0.7779, 0.8707, 0.7544], ["O", 0.4872, 0.449, 0.9033], ["O", 0.8351, 0.666, 0.9616], ["O", 0.1737, 0.3816, 0.8339], ["O", 0.5212, 0.0068, 0.9635], ["O", 0.6387, 0.8181, 0.8431], ["Zr", 0.5815, 0.6767, 0.6926], ["O", 0.3174, 0.6628, 0.659], ["O", 0.712, 0.3761, 0.747], ["O", 0.1752, 0.8357, 0.9623], ["O", 0.7565, 0.6841, 0.8803], ["O", 0.0446, 0.4799, 0.7935], ["O", 0.8021, 0.5379, 0.8359], ["O", 0.7612, 0.6203, 0.7764], ["Zr", 0.2819, 0.8809, 0.758], ["O", 0.9869, 0.6515, 0.7087], ["Zr", 0.1271, 0.1214, 0.7533], ["O", 0.0021, 0.9973, 0.6596], ["Zr", 0.5622, 0.9021, 0.9314], ["O", 0.1554, 0.8215, 0.8483], ["O", 0.0106, 0.0093, 0.963], ["Zr", 0.1157, 0.9429, 0.9312], ["O", 0.5708, 0.4566, 0.71], ["O", 0.8483, 0.1579, 0.6586], ["O", 0.657, 0.9286, 0.7224], ["O", 0.7963, 0.4878, 0.9037], ["Tm", 0.6243, 0.4172, 0.8708], ["Zr", 0.5754, 0.4686, 0.7577], ["O", 0.5682, 0.7424, 0.9056], ["Zr", 0.4511, 0.6245, 0.8707], ["O", 0.7493, 0.0079, 0.7833], ["Tm", 0.6714, 0.6386, 0.9302], ["O", 0.6539, 0.8474, 0.6601], ["O", 0.5041, 0.5023, 0.8434], ["O", 0.4993, 0.5266, 0.6573], ["O", 0.1099, 0.1406, 0.8022], ["O", 0.55, 0.3575, 0.798], ["O", 0.1689, 0.3241, 0.66], ["Tm", 0.3664, 0.3431, 0.685], ["O", 0.9411, 0.3256, 0.9095], ["Zr", 0.1739, 0.6483, 0.821], ["Zr", 0.326, 0.3189, 0.9326], ["O", 0.3215, 0.7156, 0.7783], ["O", 0.6666, 0.8269, 0.9615], ["O", 0.2953, 0.8096, 0.715]]}, "definitions": "The barrier for holes is the channel's valence edge less the insulator's, and that for electrons is the insulator's conduction edge less the channel's. By our own rule, the glass's valence edge passes over one filled level for every 20 anions, which in oxides usually puts it 0.2 to 0.7 eV under the highest, and with nitrogen can put it further. Its conduction edge passes over up to as many empty levels that are spread over fewer than ten atoms.", "run_times": ["r²SCAN and HSE06 on the channel's crystal in our DFT code (8 atoms): 8 s on 16 vCPUs (Intel Xeon).", "melt, quench and vibrations of the glass with PET-MAD, 6 runs (98 atoms): 2,028 to 2,115 s each on 4 vCPUs (AMD EPYC).", "r²SCAN relaxation of the glass in our DFT code, 6 runs (98 atoms): 185 to 569 s each on 16 vCPUs (AMD EPYC, Intel Xeon).", "levels of the glass in our DFT code, once with HSE06 and twice with dielectric-dependent PBE0, 6 runs (98 atoms): 231 to 616 s each on 16 vCPUs (AMD EPYC, Intel Xeon).", "melt and quench of the insulator on the channel with PET-MAD, 10 runs (278 atoms): 1,113 to 1,383 s each on 16 vCPUs (AMD EPYC, Intel Xeon).", "r²SCAN relaxation of the stack in our DFT code, 10 runs (374 atoms): 397 to 728 s each on 16 vCPUs (Intel Xeon)."]}